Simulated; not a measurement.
{"series": "A molecule breaks one of a surface atom's bonds (the proton's relay: none; the surface: Ge(110), with one H on each top Ge atom; the site: 1; the bond: to *GeH (a chain bond); the atom's end groups: (OH)₂; the atom's bonds to the solid: 2; the earlier steps: 1 × H₂O)", "what_changes": "the etchant", "about": "These values are gathered from the members' own records, and the series may have further members that aren't given here. A pair of members is compared in the methods that have both. The methods disagree on it if two put it in opposite orders, each by more than any stated margin, and it's otherwise too close to tell if one is within that margin. Signs are counted likewise. A percentage is null where the mean size is within the margin. Agreement between methods doesn't show that they're right.", "quantities": [{"quantity": "the barrier from the lowest earlier minimum on the surface to the saddle, in eV", "methods_and_checks": ["Plane-wave PAW DFT on slabs in VASP 6.6.1, with no zero-point terms. A learned potential proposed the structures, r²SCAN+rVV10 converged them, and any other method is a single point on those. Where 17 saddles from the same search were set against experiments, mostly for small molecules on silicon and metals, r²SCAN+rVV10's energy from the gas was off by 0.38 eV on average (70% of their mean size), and too low in 16. Against seven measured activation energies of eliminations from silanes, halodisilanes and germanes in the gas, r²SCAN+rVV10 with zero-point terms was off by 0.18 eV on average (8%), and missed our mark on the changes between like reactions (0.28 eV off, or about 100% of their mean size). On those molecules ωB97M-V (7%) and CCSD(T) (5%) met our marks. The highest step of one atom's removal didn't predict the measured activation energies of eight whole etches of Si and SiO₂, and missed our mark. Three of those, all by halogens or their atoms, had a stage for which no path to a stable product was found, and the other five were off by 0.8 eV on average (about 80%). These checks, and any counts of repeated searches, are from calculations in our DFT code, another code. The quickest 26 of 28 steps that were searched afresh in both codes had the same sort of outcome, though in one a search found only a part of the path. Their r²SCAN+rVV10 barriers and other energies differed by a mean 0.018 eV (under 2%), and by at most 0.05 eV but for two reaction energies (0.13 and 0.28 eV), whose searches probably found different products. The other 2 weren't compared. RPBE has no dispersion term, so can put a state that dispersion binds, as it does a large adsorbed molecule, far too high. The methods' agreement is therefore also counted without it. A value “on a cluster” is a hybrid's on the slab, corrected to the named method on a cluster that is cut from it, and so isn't independent of that hybrid's."], "members": [{"member": "HF", "note": "Its own record lists a doubt. Earlier steps pressed their atoms into a tight place, and the value includes the relief of any strain there.", "r²SCAN+rVV10": 1.73, "HSE06-D3(BJ)": 1.94, "rev-vdW-DF2": 1.67, "RPBE": 1.82, "ωB97M-V on a cluster": 1.95}, {"member": "H₂O", "note": "Earlier steps pressed their atoms into a tight place, and the value includes the relief of any strain there.", "r²SCAN+rVV10": 1.68, "HSE06-D3(BJ)": 1.85, "rev-vdW-DF2": 1.63, "RPBE": 1.95, "ωB97M-V on a cluster": 1.84}], "agreement": {"margin": 0.03, "all methods but RPBE and ωB97M-V on a cluster": {"on_each_member's_sign": {"agree": 2, "disagree": 0}, "on_each_pair's_order": {"agree": 1, "disagree": 0}}, "all methods": {"on_each_member's_sign": {"agree": 2, "disagree": 0}, "on_each_pair's_order": {"agree": 0, "disagree": 1}}, "HSE06-D3(BJ) against r²SCAN+rVV10": {"on_each_member's_sign": {"agree": 2, "disagree": 0}, "on_each_pair's_order": {"agree": 1, "disagree": 0}, "mean_difference": 0.19, "mean_absolute_difference_as_percent_of_the_mean_size": 11.1, "mean_absolute_difference_in_changes_between_members_as_percent_of_their_mean_size": 80.0}, "rev-vdW-DF2 against r²SCAN+rVV10": {"on_each_member's_sign": {"agree": 2, "disagree": 0}, "on_each_pair's_order": {"agree": 1, "disagree": 0}, "mean_difference": -0.055, "mean_absolute_difference_as_percent_of_the_mean_size": 3.2, "mean_absolute_difference_in_changes_between_members_as_percent_of_their_mean_size": 20.0}, "RPBE against r²SCAN+rVV10": {"on_each_member's_sign": {"agree": 2, "disagree": 0}, "on_each_pair's_order": {"agree": 0, "disagree": 1}, "mean_difference": 0.18, "mean_absolute_difference_as_percent_of_the_mean_size": 10.6, "mean_absolute_difference_in_changes_between_members_as_percent_of_their_mean_size": 360.0}, "ωB97M-V on a cluster against r²SCAN+rVV10": {"on_each_member's_sign": {"agree": 2, "disagree": 0}, "on_each_pair's_order": {"agree": 1, "disagree": 0}, "mean_difference": 0.19, "mean_absolute_difference_as_percent_of_the_mean_size": 11.1, "mean_absolute_difference_in_changes_between_members_as_percent_of_their_mean_size": 120.0}}}, {"quantity": "the largest rise on the whole way from the reactants to the products, any desorption included, in eV", "methods_and_checks": ["Plane-wave PAW DFT on slabs in VASP 6.6.1, with no zero-point terms. A learned potential proposed the structures, r²SCAN+rVV10 converged them, and any other method is a single point on those. Where 17 saddles from the same search were set against experiments, mostly for small molecules on silicon and metals, r²SCAN+rVV10's energy from the gas was off by 0.38 eV on average (70% of their mean size), and too low in 16. Against seven measured activation energies of eliminations from silanes, halodisilanes and germanes in the gas, r²SCAN+rVV10 with zero-point terms was off by 0.18 eV on average (8%), and missed our mark on the changes between like reactions (0.28 eV off, or about 100% of their mean size). On those molecules ωB97M-V (7%) and CCSD(T) (5%) met our marks. The highest step of one atom's removal didn't predict the measured activation energies of eight whole etches of Si and SiO₂, and missed our mark. Three of those, all by halogens or their atoms, had a stage for which no path to a stable product was found, and the other five were off by 0.8 eV on average (about 80%). These checks, and any counts of repeated searches, are from calculations in our DFT code, another code. The quickest 26 of 28 steps that were searched afresh in both codes had the same sort of outcome, though in one a search found only a part of the path. Their r²SCAN+rVV10 barriers and other energies differed by a mean 0.018 eV (under 2%), and by at most 0.05 eV but for two reaction energies (0.13 and 0.28 eV), whose searches probably found different products. The other 2 weren't compared. RPBE has no dispersion term, so can put a state that dispersion binds, as it does a large adsorbed molecule, far too high. The methods' agreement is therefore also counted without it. A value “on a cluster” is a hybrid's on the slab, corrected to the named method on a cluster that is cut from it, and so isn't independent of that hybrid's."], "members": [{"member": "HF", "note": "Its own record lists a doubt. Earlier steps pressed their atoms into a tight place, and the value includes the relief of any strain there.", "r²SCAN+rVV10": 1.73, "HSE06-D3(BJ)": 1.94, "rev-vdW-DF2": 1.67, "RPBE": 1.82, "ωB97M-V on a cluster": 1.95}, {"member": "H₂O", "note": "Earlier steps pressed their atoms into a tight place, and the value includes the relief of any strain there.", "r²SCAN+rVV10": 1.68, "HSE06-D3(BJ)": 1.85, "rev-vdW-DF2": 1.63, "RPBE": 1.95, "ωB97M-V on a cluster": 1.84}], "agreement": {"margin": 0.03, "all methods but RPBE and ωB97M-V on a cluster": {"on_each_member's_sign": {"agree": 2, "disagree": 0}, "on_each_pair's_order": {"agree": 1, "disagree": 0}}, "all methods": {"on_each_member's_sign": {"agree": 2, "disagree": 0}, "on_each_pair's_order": {"agree": 0, "disagree": 1}}, "HSE06-D3(BJ) against r²SCAN+rVV10": {"on_each_member's_sign": {"agree": 2, "disagree": 0}, "on_each_pair's_order": {"agree": 1, "disagree": 0}, "mean_difference": 0.19, "mean_absolute_difference_as_percent_of_the_mean_size": 11.1, "mean_absolute_difference_in_changes_between_members_as_percent_of_their_mean_size": 80.0}, "rev-vdW-DF2 against r²SCAN+rVV10": {"on_each_member's_sign": {"agree": 2, "disagree": 0}, "on_each_pair's_order": {"agree": 1, "disagree": 0}, "mean_difference": -0.055, "mean_absolute_difference_as_percent_of_the_mean_size": 3.2, "mean_absolute_difference_in_changes_between_members_as_percent_of_their_mean_size": 20.0}, "RPBE against r²SCAN+rVV10": {"on_each_member's_sign": {"agree": 2, "disagree": 0}, "on_each_pair's_order": {"agree": 0, "disagree": 1}, "mean_difference": 0.18, "mean_absolute_difference_as_percent_of_the_mean_size": 10.6, "mean_absolute_difference_in_changes_between_members_as_percent_of_their_mean_size": 360.0}, "ωB97M-V on a cluster against r²SCAN+rVV10": {"on_each_member's_sign": {"agree": 2, "disagree": 0}, "on_each_pair's_order": {"agree": 1, "disagree": 0}, "mean_difference": 0.19, "mean_absolute_difference_as_percent_of_the_mean_size": 11.1, "mean_absolute_difference_in_changes_between_members_as_percent_of_their_mean_size": 120.0}}}, {"quantity": "the saddle's energy from the gas, in eV", "methods_and_checks": ["Plane-wave PAW DFT on slabs in VASP 6.6.1, with no zero-point terms. A learned potential proposed the structures, r²SCAN+rVV10 converged them, and any other method is a single point on those. Where 17 saddles from the same search were set against experiments, mostly for small molecules on silicon and metals, r²SCAN+rVV10's energy from the gas was off by 0.38 eV on average (70% of their mean size), and too low in 16. Against seven measured activation energies of eliminations from silanes, halodisilanes and germanes in the gas, r²SCAN+rVV10 with zero-point terms was off by 0.18 eV on average (8%), and missed our mark on the changes between like reactions (0.28 eV off, or about 100% of their mean size). On those molecules ωB97M-V (7%) and CCSD(T) (5%) met our marks. The highest step of one atom's removal didn't predict the measured activation energies of eight whole etches of Si and SiO₂, and missed our mark. Three of those, all by halogens or their atoms, had a stage for which no path to a stable product was found, and the other five were off by 0.8 eV on average (about 80%). These checks, and any counts of repeated searches, are from calculations in our DFT code, another code. The quickest 26 of 28 steps that were searched afresh in both codes had the same sort of outcome, though in one a search found only a part of the path. Their r²SCAN+rVV10 barriers and other energies differed by a mean 0.018 eV (under 2%), and by at most 0.05 eV but for two reaction energies (0.13 and 0.28 eV), whose searches probably found different products. The other 2 weren't compared. RPBE has no dispersion term, so can put a state that dispersion binds, as it does a large adsorbed molecule, far too high. The methods' agreement is therefore also counted without it. A value “on a cluster” is a hybrid's on the slab, corrected to the named method on a cluster that is cut from it, and so isn't independent of that hybrid's."], "members": [{"member": "HF", "note": "Its own record lists a doubt. Earlier steps pressed their atoms into a tight place, and the value includes the relief of any strain there.", "r²SCAN+rVV10": 1.11, "HSE06-D3(BJ)": 1.36, "rev-vdW-DF2": 1.09, "RPBE": 1.52, "ωB97M-V on a cluster": 1.39}, {"member": "H₂O", "note": "Earlier steps pressed their atoms into a tight place, and the value includes the relief of any strain there.", "r²SCAN+rVV10": 1.19, "HSE06-D3(BJ)": 1.39, "rev-vdW-DF2": 1.18, "RPBE": 1.78, "ωB97M-V on a cluster": 1.4}], "agreement": {"margin": 0.03, "all methods but RPBE and ωB97M-V on a cluster": {"on_each_member's_sign": {"agree": 2, "disagree": 0}, "on_each_pair's_order": {"agree": 0, "disagree": 0, "too_close_to_tell": 1}}, "all methods": {"on_each_member's_sign": {"agree": 2, "disagree": 0}, "on_each_pair's_order": {"agree": 0, "disagree": 0, "too_close_to_tell": 1}}, "HSE06-D3(BJ) against r²SCAN+rVV10": {"on_each_member's_sign": {"agree": 2, "disagree": 0}, "on_each_pair's_order": {"agree": 0, "disagree": 0, "too_close_to_tell": 1}, "mean_difference": 0.225, "mean_absolute_difference_as_percent_of_the_mean_size": 19.6, "mean_absolute_difference_in_changes_between_members_as_percent_of_their_mean_size": 62.5}, "rev-vdW-DF2 against r²SCAN+rVV10": {"on_each_member's_sign": {"agree": 2, "disagree": 0}, "on_each_pair's_order": {"agree": 1, "disagree": 0}, "mean_difference": -0.015, "mean_absolute_difference_as_percent_of_the_mean_size": 1.3, "mean_absolute_difference_in_changes_between_members_as_percent_of_their_mean_size": 12.5}, "RPBE against r²SCAN+rVV10": {"on_each_member's_sign": {"agree": 2, "disagree": 0}, "on_each_pair's_order": {"agree": 1, "disagree": 0}, "mean_difference": 0.5, "mean_absolute_difference_as_percent_of_the_mean_size": 43.5, "mean_absolute_difference_in_changes_between_members_as_percent_of_their_mean_size": 225.0}, "ωB97M-V on a cluster against r²SCAN+rVV10": {"on_each_member's_sign": {"agree": 2, "disagree": 0}, "on_each_pair's_order": {"agree": 0, "disagree": 0, "too_close_to_tell": 1}, "mean_difference": 0.245, "mean_absolute_difference_as_percent_of_the_mean_size": 21.3, "mean_absolute_difference_in_changes_between_members_as_percent_of_their_mean_size": 87.5}}}, {"quantity": "the adsorption energy, in eV", "methods_and_checks": ["Plane-wave PAW DFT on slabs in VASP 6.6.1, with no zero-point terms. A learned potential proposed the structures, r²SCAN+rVV10 converged them, and any other method is a single point on those. Where 17 saddles from the same search were set against experiments, mostly for small molecules on silicon and metals, r²SCAN+rVV10's energy from the gas was off by 0.38 eV on average (70% of their mean size), and too low in 16. Against seven measured activation energies of eliminations from silanes, halodisilanes and germanes in the gas, r²SCAN+rVV10 with zero-point terms was off by 0.18 eV on average (8%), and missed our mark on the changes between like reactions (0.28 eV off, or about 100% of their mean size). On those molecules ωB97M-V (7%) and CCSD(T) (5%) met our marks. The highest step of one atom's removal didn't predict the measured activation energies of eight whole etches of Si and SiO₂, and missed our mark. Three of those, all by halogens or their atoms, had a stage for which no path to a stable product was found, and the other five were off by 0.8 eV on average (about 80%). These checks, and any counts of repeated searches, are from calculations in our DFT code, another code. The quickest 26 of 28 steps that were searched afresh in both codes had the same sort of outcome, though in one a search found only a part of the path. Their r²SCAN+rVV10 barriers and other energies differed by a mean 0.018 eV (under 2%), and by at most 0.05 eV but for two reaction energies (0.13 and 0.28 eV), whose searches probably found different products. The other 2 weren't compared. RPBE has no dispersion term, so can put a state that dispersion binds, as it does a large adsorbed molecule, far too high. The methods' agreement is therefore also counted without it. A value “on a cluster” is a hybrid's on the slab, corrected to the named method on a cluster that is cut from it, and so isn't independent of that hybrid's."], "members": [{"member": "HF", "note": "Its own record lists a doubt. Earlier steps pressed their atoms into a tight place, and the value includes the relief of any strain there.", "r²SCAN+rVV10": -0.63, "HSE06-D3(BJ)": -0.58, "rev-vdW-DF2": -0.58, "RPBE": -0.3, "ωB97M-V on a cluster": -0.56}, {"member": "H₂O", "note": "Earlier steps pressed their atoms into a tight place, and the value includes the relief of any strain there.", "r²SCAN+rVV10": -0.49, "HSE06-D3(BJ)": -0.46, "rev-vdW-DF2": -0.45, "RPBE": -0.18, "ωB97M-V on a cluster": -0.44}], "agreement": {"margin": 0.03, "all methods but RPBE and ωB97M-V on a cluster": {"on_each_member's_sign": {"agree": 2, "disagree": 0}, "on_each_pair's_order": {"agree": 1, "disagree": 0}}, "all methods": {"on_each_member's_sign": {"agree": 2, "disagree": 0}, "on_each_pair's_order": {"agree": 1, "disagree": 0}}, "HSE06-D3(BJ) against r²SCAN+rVV10": {"on_each_member's_sign": {"agree": 2, "disagree": 0}, "on_each_pair's_order": {"agree": 1, "disagree": 0}, "mean_difference": 0.04, "mean_absolute_difference_as_percent_of_the_mean_size": 7.1, "mean_absolute_difference_in_changes_between_members_as_percent_of_their_mean_size": 14.3}, "rev-vdW-DF2 against r²SCAN+rVV10": {"on_each_member's_sign": {"agree": 2, "disagree": 0}, "on_each_pair's_order": {"agree": 1, "disagree": 0}, "mean_difference": 0.045, "mean_absolute_difference_as_percent_of_the_mean_size": 8.0, "mean_absolute_difference_in_changes_between_members_as_percent_of_their_mean_size": 7.1}, "RPBE against r²SCAN+rVV10": {"on_each_member's_sign": {"agree": 2, "disagree": 0}, "on_each_pair's_order": {"agree": 1, "disagree": 0}, "mean_difference": 0.32, "mean_absolute_difference_as_percent_of_the_mean_size": 57.1, "mean_absolute_difference_in_changes_between_members_as_percent_of_their_mean_size": 14.3}, "ωB97M-V on a cluster against r²SCAN+rVV10": {"on_each_member's_sign": {"agree": 2, "disagree": 0}, "on_each_pair's_order": {"agree": 1, "disagree": 0}, "mean_difference": 0.06, "mean_absolute_difference_as_percent_of_the_mean_size": 10.7, "mean_absolute_difference_in_changes_between_members_as_percent_of_their_mean_size": 14.3}}}, {"quantity": "the reaction energy, in eV", "methods_and_checks": ["Plane-wave PAW DFT on slabs in VASP 6.6.1, with no zero-point terms. A learned potential proposed the structures, r²SCAN+rVV10 converged them, and any other method is a single point on those. Where 17 saddles from the same search were set against experiments, mostly for small molecules on silicon and metals, r²SCAN+rVV10's energy from the gas was off by 0.38 eV on average (70% of their mean size), and too low in 16. Against seven measured activation energies of eliminations from silanes, halodisilanes and germanes in the gas, r²SCAN+rVV10 with zero-point terms was off by 0.18 eV on average (8%), and missed our mark on the changes between like reactions (0.28 eV off, or about 100% of their mean size). On those molecules ωB97M-V (7%) and CCSD(T) (5%) met our marks. The highest step of one atom's removal didn't predict the measured activation energies of eight whole etches of Si and SiO₂, and missed our mark. Three of those, all by halogens or their atoms, had a stage for which no path to a stable product was found, and the other five were off by 0.8 eV on average (about 80%). These checks, and any counts of repeated searches, are from calculations in our DFT code, another code. The quickest 26 of 28 steps that were searched afresh in both codes had the same sort of outcome, though in one a search found only a part of the path. Their r²SCAN+rVV10 barriers and other energies differed by a mean 0.018 eV (under 2%), and by at most 0.05 eV but for two reaction energies (0.13 and 0.28 eV), whose searches probably found different products. The other 2 weren't compared. RPBE has no dispersion term, so can put a state that dispersion binds, as it does a large adsorbed molecule, far too high. The methods' agreement is therefore also counted without it. A value “on a cluster” is a hybrid's on the slab, corrected to the named method on a cluster that is cut from it, and so isn't independent of that hybrid's."], "members": [{"member": "HF", "note": "Its own record lists a doubt. Earlier steps pressed their atoms into a tight place, and the value includes the relief of any strain there. It's to the lowest product found. The path's own is +0.20 eV in r²SCAN+rVV10.", "r²SCAN+rVV10": -0.11, "HSE06-D3(BJ)": 0.09, "rev-vdW-DF2": 0.02, "RPBE": 0.52}, {"member": "H₂O", "note": "Earlier steps pressed their atoms into a tight place, and the value includes the relief of any strain there.", "r²SCAN+rVV10": 0.44, "HSE06-D3(BJ)": 0.58, "rev-vdW-DF2": 0.53, "RPBE": 1.11, "ωB97M-V on a cluster": 0.41}], "agreement": {"margin": 0.03, "all methods but RPBE and ωB97M-V on a cluster": {"on_each_member's_sign": {"agree": 1, "disagree": 1}, "on_each_pair's_order": {"agree": 1, "disagree": 0}}, "all methods": {"on_each_member's_sign": {"agree": 1, "disagree": 1}, "on_each_pair's_order": {"agree": 1, "disagree": 0}}, "HSE06-D3(BJ) against r²SCAN+rVV10": {"on_each_member's_sign": {"agree": 1, "disagree": 1}, "on_each_pair's_order": {"agree": 1, "disagree": 0}, "mean_difference": 0.17, "mean_absolute_difference_as_percent_of_the_mean_size": 61.8, "mean_absolute_difference_in_changes_between_members_as_percent_of_their_mean_size": 10.9}, "rev-vdW-DF2 against r²SCAN+rVV10": {"on_each_member's_sign": {"agree": 1, "disagree": 0, "too_close_to_tell": 1}, "on_each_pair's_order": {"agree": 1, "disagree": 0}, "mean_difference": 0.11, "mean_absolute_difference_as_percent_of_the_mean_size": 40.0, "mean_absolute_difference_in_changes_between_members_as_percent_of_their_mean_size": 7.3}, "RPBE against r²SCAN+rVV10": {"on_each_member's_sign": {"agree": 1, "disagree": 1}, "on_each_pair's_order": {"agree": 1, "disagree": 0}, "mean_difference": 0.65, "mean_absolute_difference_as_percent_of_the_mean_size": 236.4, "mean_absolute_difference_in_changes_between_members_as_percent_of_their_mean_size": 7.3}}}]}